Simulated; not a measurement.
{"formula": "Gd2Ge2O7", "space_group": "C2/m", "property": "electric field gradients and quadrupole couplings", "method": {"name": "r²SCAN", "program": "dft", "known_error": "In our tests on 74 crystals, none a known magnet or with a U, 83 quadrupole couplings lay typically 10% from the measured ones, but small ones can be far off, and in four salts with nearly degenerate d orbitals Fe's Mössbauer splittings were mostly 1.6 to 3 times too large."}, "notes": ["The gradients are for atoms at rest. Vzz is the tensor's principal value of largest size. A coupling is the size of eQVzz/h, for the isotope's tabulated quadrupole moment Q (Stone, IAEA, INDC(NDS)-0833, 2021). A site's number counts its element's sites in the structure's order.", "Spin–orbit coupling is left out, which can move the gradients at and beside Gd. In our tests it moved some heavy elements' by next to nothing, and Bi's in Bi₂Se₃ by over half.", "The gradient at Gd is less sure than the known error says: in our tests on three metals, Gd's was 0.4 to 1.6 times the measured one.", "The gradients are those of the magnetic state, whose order, uneven filling of the orbitals or slight distortion can give a site a gradient or an asymmetry that the structure's symmetry forbids. Where it makes a site's atoms differ, the largest is given. An NQR line leaves out the hyperfine field of that order, which would split it.", "The remaining notes are on the crystal's structure and ground state.", "The gap in r²SCAN is typically 20 to 30% too narrow, by our tests.", "r²SCAN can choose the wrong magnetic order, or give one to a crystal that really has none."], "caution": "Some of these results are doubtful; see the notes after them.", "structure": {"cell": {"a": 7.114, "b": 9.245, "c": 4.968, "beta": 101.85}, "sites": [["Gd", "4g", 0, 0.3043, 0], ["Ge", "4i", 0.2268, 0, 0.4124], ["O", "2c", 0, 0, 0.5], ["O", "4i", 0.3937, 0, 0.7232], ["O", "8j", 0.2405, 0.1559, 0.2171]], "relaxed_in": "r²SCAN", "starting_structure": "a calculated one from the Alexandria database"}, "values": {"sites": {"Gd": {"Vzz_1e21_V_per_m2": 17.0, "asymmetry": 0.87, "isotope": "155Gd", "quadrupole_coupling_size_MHz": 521, "highest_NQR_line_MHz": 291}, "Ge": {"Vzz_1e21_V_per_m2": 6.21, "asymmetry": 0.22, "isotope": "73Ge", "quadrupole_coupling_size_MHz": 29.4, "highest_NQR_line_MHz": 4.89}, "O1": {"Vzz_1e21_V_per_m2": 13.9, "asymmetry": 0.05, "Vzz_axis": "towards a neighbouring Ge", "isotope": "17O", "quadrupole_coupling_size_MHz": 8.61, "highest_NQR_line_MHz": 2.58}, "O2": {"Vzz_1e21_V_per_m2": 9.29, "asymmetry": 0.32, "Vzz_axis": "towards a neighbouring Ge", "isotope": "17O", "quadrupole_coupling_size_MHz": 5.75, "highest_NQR_line_MHz": 1.69}, "O3": {"Vzz_1e21_V_per_m2": 8.73, "asymmetry": 0.08, "Vzz_axis": "towards a neighbouring Ge", "isotope": "17O", "quadrupole_coupling_size_MHz": 5.41, "highest_NQR_line_MHz": 1.62}}}, "ground_state": {"method": "r²SCAN", "program": "dft", "energy_above_hull_meV_per_atom": 18, "magnetic_order": "antiferromagnetic"}, "notes_on_the_results": {"notes": ["By Löwdin's projections, O1's p orbital along the axis of Vzz holds 1.49 electrons, and the two across it 1.84 each on average; O2's p orbital along the axis of Vzz holds 1.53 electrons, and the two across it 1.76 each on average; O3's p orbital along the axis of Vzz holds 1.54 electrons, and the two across it 1.76 each on average. These counts move charge from anions to cations, so they compare only between sites with like neighbours, and to about 0.03 electron. In our tests such counts followed large changes of a gradient, but not always those of about 10%.", "Where the asymmetry is near 1, Vzz's sign and axis say little.", "The remaining notes are on the crystal's structure and ground state.", "The crystal lies 18 meV per atom above another structure of this formula, one from OQMD in space group P4_12_12.", "Another structure of this formula, a measured one (COD 1528084) in space group P1, lies 11 meV per atom below the crystal."]}, "run_times": {"this_property": ["r²SCAN single point with electric field gradients (11 atoms, 256 k-points, spin-polarised): 36 s on 16 vCPUs (AMD EPYC).", "r²SCAN single point (11 atoms, 256 k-points, spin-polarised): 35 s on 16 vCPUs (AMD EPYC).", "Together these used 19 vCPU-minutes."]}}